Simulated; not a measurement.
{"formula": "Li3Ni2Fe2O8", "space_group": "P-1", "property": "effective masses", "method": {"name": "r²SCAN+U without spin–orbit coupling or phonons, as the bare bands' conductivity masses, averaged over each edge's carriers at 300 K", "program": "The DFT code and BoltzTraP2 26.3.1", "known_error": "We have no test on magnets, whose masses depend strongly on the functional and the U."}, "notes": ["A carrier's mass is the harmonic mean over directions.", "The distance to the next band is the least at one k-point, among the states within 0.1 eV of the edge.", "A density-of-states mass is that of one band with both spins which would hold as many carriers.", "The moments are held in their order, which a real crystal may have lost at 300 K. Another order, even of nearly the same energy, can halve or double a heavy mass.", "These masses can depend strongly on the U, and with the same U two codes differed by a quarter in one of our tests. Real carriers in such a crystal may hop as small polarons, which are left out.", "Coordinates of k are in the reciprocal axes of the conventional cell.", "The remaining notes are on the crystal's structure and ground state.", "In our tests on oxides, the gap in r²SCAN with a U missed measured ones by 0.5 eV on average, and was about as often too wide as too narrow.", "r²SCAN+U can choose the wrong magnetic order, or give one to a crystal that really has none."], "caution": "Some of these results are doubtful; see the notes after them.", "structure": {"cell": {"a": 5.793, "b": 5.775, "c": 5.799, "alpha": 118.91, "beta": 119.58, "gamma": 90.53}, "sites": [["Li", "1a", 0, 0, 0], ["Li", "1c", 0, 0.5, 0], ["Li", "1f", 0.5, 0, 0.5], ["Ni", "1d", 0.5, 0, 0], ["Ni", "1e", 0.5, 0.5, 0], ["Fe", "1g", 0, 0.5, 0.5], ["Fe", "1h", 0.5, 0.5, 0.5], ["O", "2i", 0.2595, 0.7227, 0.9777], ["O", "2i", 0.262, 0.2692, 0.4847], ["O", "2i", 0.2745, 0.7255, 0.5044], ["O", "2i", 0.2923, 0.2912, 0.0492]], "relaxed_in": "r²SCAN+U (U = 2.4 eV on Ni and 2.5 eV on Fe)", "starting_structure": "a calculated one from the Materials Project"}, "values": {"electron_mass_mₑ": 0.78, "electron_masses_by_direction_mₑ": {"at 13° from [10−1]": 0.59, "at 23° from [101]": 0.74, "at 8° from b": 1.2}, "electron_density_of_states_mass_mₑ": 0.48, "effective_density_of_conduction_states_at_300_K_per_cm3": 8.4e+18, "conduction_bottom_at": "zone-boundary point k = (0, 0, 0.5)", "distance_to_the_next_conduction_band_of_its_spin_eV": 1.33, "distance_to_the_conduction_bottom_of_the_other_spin_eV": 0.21, "hole_mass_mₑ": 1.5, "hole_masses_by_direction_mₑ": {"at 12° from [111]": 0.94, "at 17° from [1−1−1]": 1.4, "at 14° from [01−1]": 5.6}, "hole_density_of_states_mass_mₑ": 1.3, "effective_density_of_valence_states_at_300_K_per_cm3": 3.7e+19, "valence_top_at": "zone-boundary point k = (0.5, 0, −0.5)", "distance_to_the_next_valence_band_of_its_spin_eV": 0.13, "distance_to_the_valence_top_of_the_other_spin_eV": 0.85}, "ground_state": {"method": "r²SCAN+U", "program": "dft", "energy_above_hull_meV_per_atom": 62, "magnetic_order": "ferrimagnetic"}, "notes_on_the_results": {"notes": ["The gap of these bands, 0.10 eV, is well under HSE06's, 1.00, but HSE06 can overstate the gaps of such compounds, so either may be the nearer.", "The real crystal may be a metal, without these band edges."]}, "run_times": {"this_property": ["r²SCAN+U single point with band energies, 5 runs (15 atoms, 360 k-points, spin-polarised): from 17 s (bands at 172 k-points) to 61 s (bands at 320 k-points) on 16 vCPUs, summing to 2.8 min.", "BoltzTraP2, band interpolation and Boltzmann transport (15 atoms, 5 bands, 678 irreducible k-points): 11 s on 4 vCPUs (AMD EPYC).", "Together these used 46 vCPU-minutes."]}}